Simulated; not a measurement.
{"formula": "Fe3N", "space_group": "C222_1", "property": "pair of antisites", "of": {"defect": "Fe and N on each other's sites", "ends_as": "another defect, in which an exchanged atom lies far from the site that it was given", "charge": 0}, "method": {"name": "r²SCAN supercell, relaxed in a fixed cell", "program": "dft", "known_error": "It wasn't checked against measurement; in our tests larger cells changed it by up to 0.52 eV, and may change it by more where the two atoms aren't neighbours or leave their sites."}, "notes": ["Two nearby atoms of unlike elements, from among Fe and N, were exchanged in an antiferromagnetic supercell of 64 atoms that repeats every 9.3 Å, and all atoms were relaxed in the fixed cell.", "An element's sites are numbered in the order in which the structure lists them.", "The remaining notes are on the crystal's structure and ground state.", "r²SCAN can give a metal moments that are too large, or that the real one lacks, and can choose the wrong order."], "caution": "The crystal's structure or ground state is in some doubt; see the notes after the results.", "values": {"energy_to_exchange_two_nearby_atoms_eV": 3.8}, "structure": {"cell": {"a": 4.788, "b": 8.028, "c": 4.36}, "sites": [["Fe", "4a", 0.1586, 0, 0], ["Fe", "8c", 0.1557, 0.347, 0.0137], ["N", "4b", 0, 0.8214, 0.25]], "relaxed_in": "r²SCAN", "starting_structure": "a measured one from the Crystallography Open Database"}, "ground_state": {"method": "r²SCAN", "program": "dft", "energy_above_hull_meV_per_atom": 76, "magnetic_order": "antiferromagnetic"}, "notes_on_the_results": {"notes": ["The cheapest pair that stays exchanged is Fe2–N (3.72 Å), whose exchange takes 3.80 eV.", "The exchanged N ends 1.7 Å from the site that it was given, so the energy is that of what the swap turns into, and not of a plain pair of antisites. The distances that shorten by 0.4 Å or more, to under 3.6 Å, are 2 Fe–N from 2.50 to 1.91 Å, 1 Fe–N from 3.61 to 1.94 Å, 2 Fe–N from 2.64 to 1.94 Å, 1 Fe–Fe from 3.24 to 2.72 Å, 1 Fe–Fe from 3.61 to 2.91 Å, 3 Fe–Fe from 3.59 to 3.10 Å and 12 more, which may include new bonds. In all, 1 N and 1 Fe move by 0.7 to 1.7 Å.", "The exchanged atoms' moments: Fe +2.3 μB, against +2.5 on its own site. Each is counted in a sphere whose size follows the atom's shortest bond, so part of a change can come from that. It has a net moment of 1.15 μB.", "A learned potential (PET-OMat) gave DFT its first guesses, and looked for other minima only for other pairs. Also relaxed: Fe2–N (3.31 Å), 0.09 eV higher; Fe2–N (3.56 Å), 0.19 eV higher; Fe1–N (3.24 Å), 0.24 eV higher; Fe2–N (3.34 Å), 0.31 eV higher. Part of that comparison is only on the relaxation's coarser k-points. Fe2–N (1.92 Å), Fe1–N (1.95 Å), Fe2–N (1.96 Å) and Fe1–N (3.65 Å) don't count, since on relaxing one of the two atoms goes back to its own site, or to another site of its element, or a like atom takes the site that it left. But the exchange of Fe2–N (1.92 Å) then leaves another defect, with an atom of N 2.7 Å from the nearest N site. That takes only about 0.8 eV, on the relaxation's k-points and with no further check, so the crystal may disorder more easily than its swap suggests. The relaxation kept any symmetry that the pair has, which may be all that stops its atoms from going back.", "The remaining notes are on the crystal's structure and ground state.", "The crystal's relaxation began in space group P6_322 with 8 atoms in the primitive cell, and didn't keep that symmetry.", "Against the structure on which the magnetic orders were first compared, the lowest one's relaxation strains the crystal by up to 2.3% and shifts atoms by up to 0.10 Å."]}, "run_times": {"this_property": ["The learned potential PET-OMat, relaxations of a supercell with an antisite pair, 2 runs (64 atoms): 26 s (3 defect positions) and 50 s (6 defect positions) on 16 vCPUs.", "r²SCAN relaxation in a fixed cell, 12 runs (64 atoms, 3×3×3 k-mesh, spin-polarised): from 3.1 min (6 steps) to 11 min (23 steps) on 16 vCPUs (AMD EPYC), summing to 70 min.", "r²SCAN single point, 13 runs (spin-polarised): from 36 s (16 atoms, 864 k-points) to 12 min (64 atoms, 6×6×6 k-mesh) on 16 vCPUs (AMD EPYC), summing to 52 min.", "r²SCAN single point (16 atoms, 108 k-points, spin-polarised): 22 s on 4 vCPUs (AMD EPYC).", "Together these used 33 vCPU-hours.", "Its runs, timed or not, include those on the perfect crystal."]}}